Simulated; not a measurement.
{"formula": "ZrTe3", "space_group": "Cmcm", "property": "optical response and colour of a metal", "method": {"name": "r²SCAN+rVV10", "program": "dft", "known_error": "In our tests on 21 metals, its reflectance near 633 nm missed the measured one by 4 percentage points in the median, but by 19 to 28 in copper, TiN and AuAl₂, and in an earlier test by 38 in VN."}, "notes": ["The spectrum is that of independent particles, without local fields or spin–orbit coupling. The free electrons' damping isn't calculated, but taken as 0.1 eV. The transitions between bands are smeared by 0.1 eV, and their lifetimes, which would smooth peaks and dips, are left out.", "A reflectance is a flat surface's at normal incidence, and the colour is that of its mirror reflection in daylight. They and ε are means over polarisations. The film is free-standing and has that mean ε, and the sunlight is AM1.5G. The sphere is far smaller than the wavelength, and a value for a range is a mean over photon energy. The dip is the lowest clear local minimum from 390 to 750 nm, and its place is only rough.", "Local fields would change ε most for light polarised perpendicular to its layers.", "The lowest plasmon is taken as the first energy at which ε₁ rises through zero with an ε₂ under 2, or under 5 if that zero is sharp. The strongest peak of energy loss can lie far higher. Over 8 eV ε₁ often grazes zero, so the plasmon can be many eV wide, and another zero could have counted. Its energy hasn't been tested against measurement."], "values": {"unscreened_plasma_energy_of_free_electrons_eV": 3.32, "least_unscreened_plasma_energy_over_polarisations_eV": 0.78, "polarisation_of_plasmon_and_onset": "along a", "lowest_plasmon_eV": 17.07, "interband_onset_eV": null, "reflectance_percent": {"450 nm": 36, "550 nm": 38, "633 nm": 39, "650 nm": 40}, "permittivity_at_633_nm": {"ε1": 4.7, "ε2": 8.2}, "dip_in_reflectance": {"wavelength_nm": 480, "reflectance_percent": 34}, "interband_ε2": {"0.5 eV": 9.5, "0.75 eV": 13, "1 eV": 17, "1.25 eV": 14, "1.5 eV": 14, "2 eV": 8.0, "3 eV": 11, "5 eV": 8.0}, "colour_CIELAB": {"L*": 68, "a*": 2, "b*": 2, "C*": 3}, "sunlight_absorbed_by_an_opaque_piece_percent": 58, "daylight_through_a_10_nm_film_percent": 47, "width_of_hyperbolic_range_eV": 0.08, "absorption_of_a_small_sphere_in_water_um2_per_um3": {"400 to 700 nm": 11, "700 to 1350 nm": 4.6}, "mean_interband_ε2_from_800_to_2500_nm": 13}, "structure": {"cell": {"a": 5.906, "b": 20.543, "c": 3.951}, "sites": [["Zr", "4c", 0, 0.168, 0.25], ["Te", "4c", 0, 0.7236, 0.25], ["Te", "8g", 0.2385, 0.9144, 0.25]], "relaxed_in": "r²SCAN+rVV10", "starting_structure": "a calculated one from the Alexandria database"}, "ground_state": {"method": "r²SCAN+rVV10", "program": "dft", "energy_above_hull_meV_per_atom": 5, "magnetic_order": "none"}, "notes_on_the_results": {"notes": ["The free electrons' plasma energy is 3.32 eV (5.2 along a, 0.8 along b and 2.4 along c). The plasmon is given for light polarised along a, where the crystal conducts best. That polarisation's ε₁ first rises through zero at 0.72 eV, but with an ε₂ of 31 that is too damped to count as a plasmon. The lowest zero that is sharp, or has little loss, is the plasmon at 17.07 eV. By axis, the lowest plasmons are: none under 8 eV (a zero at 0.72 eV is too damped) along a, none under 8 eV (a zero at 0.12 eV is too damped) along b and 0.70 eV along c.", "Up to 8 eV, the mean ε₂ of the transitions between bands has local peaks of 18 at 0.9 eV and 17 at 3.4 eV. For light polarised along a, the ε₂ of the transitions between bands is already over 1 at 0.3 eV, the lowest energy that is looked at, so no onset is given. A clear window, in which it stays under 1 just above the plasmon, is looked for only where the plasmon lies under 5 eV.", "At 633 nm, by axis, ε is −4.9 + 12i along a, 10 + 6.5i along b and 8.6 + 5.6i along c. Depending on the polarisation, it reflects 56% along a, 33% along b and 29% along c, a contrast of 26 points by the unrounded values.", "Between 0.5 and 5 eV, a small sphere of it in water absorbs with its most prominent peak at 0.66 eV, where its cross-section for each volume is 6.9 μm² per μm³ and ε is −2.9 + 4.3i for the polarisation that absorbs most. By 5 eV that cross-section has risen further, to 60. The sphere's plasmon needs ε₁ near −3.5 and a small ε₂.", "From 0.56 eV to 0.64 eV the crystal is hyperbolic: ε₁ is negative for one polarisation and positive for another, and in both larger in size than ε₂. The loss matters least at 0.61 eV, where ε is −31 + 22i along a, 8.3 + 5.6i along b and −7.2 + 5.0i along c. Its lower end is set by the positive ε₁, and just beyond it ε is 7.4 + 7.5i along b. Its upper end is set by the negative ε₁, and just beyond it ε is −3.7 + 4.3i along c.", "The remaining notes are on the crystal's structure and ground state.", "The crystal lies 5 meV per atom above another structure of this formula, a measured one (COD 1559502) in space group P2_1/m."]}, "run_times": {"this_property": ["r²SCAN+rVV10 single point with independent-particle optics (8 atoms, 288 k-points, 75 empty bands): 37 min on 4 vCPUs (AMD EPYC)."]}}